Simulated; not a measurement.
{"formula": "BaLa3Mn4O12", "space_group": "Im-3m", "property": "magnetic ground state among collinear orders", "method": {"name": "r²SCAN+U (U = 1.7 eV on Mn)", "program": "dft", "known_error": "On oxides and halides with a U in our tests, it told rightly whether a magnet has a net moment or is an antiferromagnet in 158 of 184, missed measured ordered moments by 0.3 μB on average, and gave an order to 10 of 11 that really have none. Its competing phases and elements may have used any of our builds. Put on one zero, their energies agreed within 0.13 meV per atom in nine of ten, but about one magnetic run in fifty ended in another state."}, "notes": ["The moments are spins alone, and a site's is that within a sphere whose radius is about 0.4 of its atom's shortest bond.", "The polarisation is averaged over about 0.1 eV."], "caution": "Some of these results are doubtful; see the notes after them.", "values": {"magnetic_order": "ferromagnetic", "kind_of_order_is_decided_in_this_method": true, "net_moment_μB_per_formula_unit": 15.0, "magnetisation_T": 0.73, "site_moments_μB": {"Mn": 3.3}, "spin_polarisation_at_fermi_level_percent": 100, "whole_band_gap_of_the_insulating_spin_eV": 3.62, "list_of_orders": [{"order": "parallel spins", "energy_meV_per_magnetic_atom": 0}, {"order": "spins opposed in 1/6 of the Mn–Mn pairs at 3.91 Å and 1/3 at 5.52 Å", "energy_meV_per_magnetic_atom": 59}, {"order": "spins opposed in 1/3 of the Mn–Mn pairs at 3.91 Å and 2/3 at 5.52 Å", "energy_meV_per_magnetic_atom": 112}, {"order": "spins opposed in 1/3 of the Mn–Mn pairs at 3.91 Å and half at 5.52 Å", "energy_meV_per_magnetic_atom": 118}, {"order": "spins opposed in all of the Mn–Mn pairs at 3.91 Å and none at 5.52 Å", "energy_meV_per_magnetic_atom": 525}]}, "structure": {"cell": {"a": 7.813}, "sites": [["Ba", "2a", 0, 0, 0], ["La", "6b", 0, 0.5, 0.5], ["Mn", "8c", 0.25, 0.25, 0.25], ["O", "24h", 0, 0.2563, 0.2563]], "relaxed_in": "r²SCAN+U (U = 1.7 eV on Mn)", "starting_structure": "a calculated one from the Alexandria database"}, "ground_state": {"method": "r²SCAN+U", "program": "dft", "energy_above_hull_meV_per_atom": 7}, "notes_on_the_results": {"notes": ["By their coarse meshes of k-points, the list's energies can be several meV off.", "The crystal lies 7 meV per atom above another structure of this formula, one from the Materials Project in space group R-3c.", "The pairs that O bridges at over 140° are Mn–O–Mn at 3.91 Å (176°).", "This is the lowest state found from six collinear starts. The list's distances and energies, per Mn, are from rougher runs with fewer k-points, on the structure relaxed from parallel spins. With the two compared states relaxed and with the full k-points, the best other state of short period (spins opposed in 1/3 of the pairs at 3.91 Å and 2/3 at 5.52 Å) lies 102 meV per Mn higher. An order that turns over less often, as with two layers up and two down, or unevenly, as with one spin in four, lies closer to parallel spins, at +68 meV per Mn with the full k-points, but isn't counted as the best other state. The list leaves out further states, from +318 up.", "The Mn ions lie on a symmetry axis and, by a rough count from the net moment, may have their d level partly filled, and no run started from a Jahn–Teller distortion that alternates from ion to ion. So r²SCAN+U could have missed a gap that needs such a distortion, or an order of the orbitals or charges.", "The electrons with a U may settle in several states, and this is the lowest that a search found in this cell.", "It is a half-metal, with its gap in the minority spin.", "The crystal comes out as a metal with its U, which suits insulators: a U favours moments, and an order of charges or orbitals that would open a gap can be missed."]}}